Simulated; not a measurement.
{"series": "exchange with a surface group, as the face changes (reaction: H₂(g) + C₂H₅* → H* + C₂H₆(g); crystal: GaN; cover of the other sites: none; other atom's group: H; at a surface Ga atom)", "what_changes": "the face", "about": "These values are gathered from the members' own records, and the series may have further members that aren't given here. A pair of members is compared in the methods that have both. The methods disagree on it if two put it in opposite orders, each by more than any stated margin, and it's otherwise too close to tell if one is within that margin. Signs are counted likewise. A percentage is null where the mean size is within the margin. Agreement between methods doesn't show that they're right.", "quantities": [{"quantity": "the barrier from the lowest earlier minimum on the surface to the saddle, in eV", "methods_and_checks": ["Plane-wave PAW DFT on slabs in the DFT code, with no zero-point terms. A learned potential proposed the structures, r²SCAN+rVV10 converged them, and any other method is a single point on those. This sort of step hasn't been checked against measurements. Where 17 of our saddles' energies from the gas were set against experiments, mostly for small molecules on silicon and metals, r²SCAN+rVV10 was off by 0.38 eV on average (70% of their mean size), and too low in 16. On the same structures the error was 0.30 eV (55%) in rev-vdW-DF2, 0.28 eV (51%) in RPBE. RPBE has no dispersion term, so can put a state that dispersion binds, as it does a large adsorbed molecule, far too high. The methods' agreement is therefore also counted without it."], "members": [{"member": "(10-10)", "r²SCAN+rVV10": 1.15, "HSE06-D3(BJ)": 1.2, "rev-vdW-DF2": 1.16, "RPBE": 1.17, "ωB97M-V": 1.44}, {"member": "(11-20)", "note": "Its own record lists a doubt. In its lowest product the fragment is on a neighbouring Ga atom, and the group's own site is bare, so the reaction energy includes any difference between those sites.", "r²SCAN+rVV10": 1.07, "HSE06-D3(BJ)": 1.11, "rev-vdW-DF2": 1.07, "RPBE": 1.2, "ωB97M-V": 1.4}], "agreement": {"margin": 0.03, "all methods but RPBE": {"on_each_member's_sign": {"agree": 2, "disagree": 0}, "on_each_pair's_order": {"agree": 1, "disagree": 0}}, "all methods": {"on_each_member's_sign": {"agree": 2, "disagree": 0}, "on_each_pair's_order": {"agree": 0, "disagree": 0, "too_close_to_tell": 1}}, "HSE06-D3(BJ) against r²SCAN+rVV10": {"on_each_member's_sign": {"agree": 2, "disagree": 0}, "on_each_pair's_order": {"agree": 1, "disagree": 0}, "mean_difference": 0.045, "mean_absolute_difference_as_percent_of_the_mean_size": 4.1, "mean_absolute_difference_in_changes_between_members_as_percent_of_their_mean_size": 12.5}, "rev-vdW-DF2 against r²SCAN+rVV10": {"on_each_member's_sign": {"agree": 2, "disagree": 0}, "on_each_pair's_order": {"agree": 1, "disagree": 0}, "mean_difference": 0.005, "mean_absolute_difference_as_percent_of_the_mean_size": 0.5, "mean_absolute_difference_in_changes_between_members_as_percent_of_their_mean_size": 12.5}, "ωB97M-V against r²SCAN+rVV10": {"on_each_member's_sign": {"agree": 2, "disagree": 0}, "on_each_pair's_order": {"agree": 1, "disagree": 0}, "mean_difference": 0.31, "mean_absolute_difference_as_percent_of_the_mean_size": 27.9, "mean_absolute_difference_in_changes_between_members_as_percent_of_their_mean_size": 50.0}, "RPBE against r²SCAN+rVV10": {"on_each_member's_sign": {"agree": 2, "disagree": 0}, "on_each_pair's_order": {"agree": 0, "disagree": 0, "too_close_to_tell": 1}, "mean_difference": 0.075, "mean_absolute_difference_as_percent_of_the_mean_size": 6.8, "mean_absolute_difference_in_changes_between_members_as_percent_of_their_mean_size": 137.5}}}, {"quantity": "the largest rise on the whole way from the reactants to the products, any desorption included, in eV", "methods_and_checks": ["Plane-wave PAW DFT on slabs in the DFT code, with no zero-point terms. A learned potential proposed the structures, r²SCAN+rVV10 converged them, and any other method is a single point on those. This sort of step hasn't been checked against measurements. Where 17 of our saddles' energies from the gas were set against experiments, mostly for small molecules on silicon and metals, r²SCAN+rVV10 was off by 0.38 eV on average (70% of their mean size), and too low in 16. On the same structures the error was 0.30 eV (55%) in rev-vdW-DF2, 0.28 eV (51%) in RPBE. RPBE has no dispersion term, so can put a state that dispersion binds, as it does a large adsorbed molecule, far too high. The methods' agreement is therefore also counted without it."], "members": [{"member": "(10-10)", "r²SCAN+rVV10": 1.15, "HSE06-D3(BJ)": 1.2, "rev-vdW-DF2": 1.16, "RPBE": 1.22, "ωB97M-V": 1.44}, {"member": "(11-20)", "note": "Its own record lists a doubt. In its lowest product the fragment is on a neighbouring Ga atom, and the group's own site is bare, so the reaction energy includes any difference between those sites.", "r²SCAN+rVV10": 1.07, "HSE06-D3(BJ)": 1.11, "rev-vdW-DF2": 1.07, "RPBE": 1.26, "ωB97M-V": 1.4}], "agreement": {"margin": 0.03, "all methods but RPBE": {"on_each_member's_sign": {"agree": 2, "disagree": 0}, "on_each_pair's_order": {"agree": 1, "disagree": 0}}, "all methods": {"on_each_member's_sign": {"agree": 2, "disagree": 0}, "on_each_pair's_order": {"agree": 0, "disagree": 1}}, "HSE06-D3(BJ) against r²SCAN+rVV10": {"on_each_member's_sign": {"agree": 2, "disagree": 0}, "on_each_pair's_order": {"agree": 1, "disagree": 0}, "mean_difference": 0.045, "mean_absolute_difference_as_percent_of_the_mean_size": 4.1, "mean_absolute_difference_in_changes_between_members_as_percent_of_their_mean_size": 12.5}, "rev-vdW-DF2 against r²SCAN+rVV10": {"on_each_member's_sign": {"agree": 2, "disagree": 0}, "on_each_pair's_order": {"agree": 1, "disagree": 0}, "mean_difference": 0.005, "mean_absolute_difference_as_percent_of_the_mean_size": 0.5, "mean_absolute_difference_in_changes_between_members_as_percent_of_their_mean_size": 12.5}, "ωB97M-V against r²SCAN+rVV10": {"on_each_member's_sign": {"agree": 2, "disagree": 0}, "on_each_pair's_order": {"agree": 1, "disagree": 0}, "mean_difference": 0.31, "mean_absolute_difference_as_percent_of_the_mean_size": 27.9, "mean_absolute_difference_in_changes_between_members_as_percent_of_their_mean_size": 50.0}, "RPBE against r²SCAN+rVV10": {"on_each_member's_sign": {"agree": 2, "disagree": 0}, "on_each_pair's_order": {"agree": 0, "disagree": 1}, "mean_difference": 0.13, "mean_absolute_difference_as_percent_of_the_mean_size": 11.7, "mean_absolute_difference_in_changes_between_members_as_percent_of_their_mean_size": 150.0}}}, {"quantity": "the saddle's energy from the gas, in eV", "methods_and_checks": ["Plane-wave PAW DFT on slabs in the DFT code, with no zero-point terms. A learned potential proposed the structures, r²SCAN+rVV10 converged them, and any other method is a single point on those. This sort of step hasn't been checked against measurements. Where 17 of our saddles' energies from the gas were set against experiments, mostly for small molecules on silicon and metals, r²SCAN+rVV10 was off by 0.38 eV on average (70% of their mean size), and too low in 16. On the same structures the error was 0.30 eV (55%) in rev-vdW-DF2, 0.28 eV (51%) in RPBE. RPBE has no dispersion term, so can put a state that dispersion binds, as it does a large adsorbed molecule, far too high. The methods' agreement is therefore also counted without it."], "members": [{"member": "(10-10)", "r²SCAN+rVV10": 0.99, "HSE06-D3(BJ)": 1.01, "rev-vdW-DF2": 1.05, "RPBE": 1.22, "ωB97M-V": 1.26}, {"member": "(11-20)", "note": "Its own record lists a doubt. In its lowest product the fragment is on a neighbouring Ga atom, and the group's own site is bare, so the reaction energy includes any difference between those sites.", "r²SCAN+rVV10": 0.88, "HSE06-D3(BJ)": 0.9, "rev-vdW-DF2": 0.96, "RPBE": 1.26, "ωB97M-V": 1.2}], "agreement": {"margin": 0.03, "all methods but RPBE": {"on_each_member's_sign": {"agree": 2, "disagree": 0}, "on_each_pair's_order": {"agree": 1, "disagree": 0}}, "all methods": {"on_each_member's_sign": {"agree": 2, "disagree": 0}, "on_each_pair's_order": {"agree": 0, "disagree": 1}}, "HSE06-D3(BJ) against r²SCAN+rVV10": {"on_each_member's_sign": {"agree": 2, "disagree": 0}, "on_each_pair's_order": {"agree": 1, "disagree": 0}, "mean_difference": 0.02, "mean_absolute_difference_as_percent_of_the_mean_size": 2.1, "mean_absolute_difference_in_changes_between_members_as_percent_of_their_mean_size": 0.0}, "rev-vdW-DF2 against r²SCAN+rVV10": {"on_each_member's_sign": {"agree": 2, "disagree": 0}, "on_each_pair's_order": {"agree": 1, "disagree": 0}, "mean_difference": 0.07, "mean_absolute_difference_as_percent_of_the_mean_size": 7.5, "mean_absolute_difference_in_changes_between_members_as_percent_of_their_mean_size": 18.2}, "ωB97M-V against r²SCAN+rVV10": {"on_each_member's_sign": {"agree": 2, "disagree": 0}, "on_each_pair's_order": {"agree": 1, "disagree": 0}, "mean_difference": 0.295, "mean_absolute_difference_as_percent_of_the_mean_size": 31.6, "mean_absolute_difference_in_changes_between_members_as_percent_of_their_mean_size": 45.5}, "RPBE against r²SCAN+rVV10": {"on_each_member's_sign": {"agree": 2, "disagree": 0}, "on_each_pair's_order": {"agree": 0, "disagree": 1}, "mean_difference": 0.305, "mean_absolute_difference_as_percent_of_the_mean_size": 32.6, "mean_absolute_difference_in_changes_between_members_as_percent_of_their_mean_size": 136.4}}}, {"quantity": "the adsorption energy, in eV", "methods_and_checks": ["Plane-wave PAW DFT on slabs in the DFT code, with no zero-point terms. A learned potential proposed the structures, r²SCAN+rVV10 converged them, and any other method is a single point on those. This sort of step hasn't been checked against measurements. Where 17 of our saddles' energies from the gas were set against experiments, mostly for small molecules on silicon and metals, r²SCAN+rVV10 was off by 0.38 eV on average (70% of their mean size), and too low in 16. On the same structures the error was 0.30 eV (55%) in rev-vdW-DF2, 0.28 eV (51%) in RPBE. RPBE has no dispersion term, so can put a state that dispersion binds, as it does a large adsorbed molecule, far too high. The methods' agreement is therefore also counted without it."], "members": [{"member": "(10-10)", "r²SCAN+rVV10": -0.16, "HSE06-D3(BJ)": -0.19, "rev-vdW-DF2": -0.11, "RPBE": 0.05, "ωB97M-V": -0.18}, {"member": "(11-20)", "note": "Its own record lists a doubt. In its lowest product the fragment is on a neighbouring Ga atom, and the group's own site is bare, so the reaction energy includes any difference between those sites.", "r²SCAN+rVV10": -0.18, "HSE06-D3(BJ)": -0.21, "rev-vdW-DF2": -0.12, "RPBE": 0.06, "ωB97M-V": -0.2}], "agreement": {"margin": 0.03, "all methods but RPBE": {"on_each_member's_sign": {"agree": 2, "disagree": 0}, "on_each_pair's_order": {"agree": 0, "disagree": 0, "too_close_to_tell": 1}}, "all methods": {"on_each_member's_sign": {"agree": 0, "disagree": 2}, "on_each_pair's_order": {"agree": 0, "disagree": 0, "too_close_to_tell": 1}}, "HSE06-D3(BJ) against r²SCAN+rVV10": {"on_each_member's_sign": {"agree": 2, "disagree": 0}, "on_each_pair's_order": {"agree": 0, "disagree": 0, "too_close_to_tell": 1}, "mean_difference": -0.03, "mean_absolute_difference_as_percent_of_the_mean_size": 17.6, "mean_absolute_difference_in_changes_between_members_as_percent_of_their_mean_size": null}, "rev-vdW-DF2 against r²SCAN+rVV10": {"on_each_member's_sign": {"agree": 2, "disagree": 0}, "on_each_pair's_order": {"agree": 0, "disagree": 0, "too_close_to_tell": 1}, "mean_difference": 0.055, "mean_absolute_difference_as_percent_of_the_mean_size": 32.4, "mean_absolute_difference_in_changes_between_members_as_percent_of_their_mean_size": null}, "ωB97M-V against r²SCAN+rVV10": {"on_each_member's_sign": {"agree": 2, "disagree": 0}, "on_each_pair's_order": {"agree": 0, "disagree": 0, "too_close_to_tell": 1}, "mean_difference": -0.02, "mean_absolute_difference_as_percent_of_the_mean_size": 11.8, "mean_absolute_difference_in_changes_between_members_as_percent_of_their_mean_size": null}, "RPBE against r²SCAN+rVV10": {"on_each_member's_sign": {"agree": 0, "disagree": 2}, "on_each_pair's_order": {"agree": 0, "disagree": 0, "too_close_to_tell": 1}, "mean_difference": 0.225, "mean_absolute_difference_as_percent_of_the_mean_size": 132.4, "mean_absolute_difference_in_changes_between_members_as_percent_of_their_mean_size": null}}}, {"quantity": "the reaction energy, in eV", "methods_and_checks": ["Plane-wave PAW DFT on slabs in the DFT code, with no zero-point terms. A learned potential proposed the structures, r²SCAN+rVV10 converged them, and any other method is a single point on those. This sort of step hasn't been checked against measurements. Where 17 of our saddles' energies from the gas were set against experiments, mostly for small molecules on silicon and metals, r²SCAN+rVV10 was off by 0.38 eV on average (70% of their mean size), and too low in 16. On the same structures the error was 0.30 eV (55%) in rev-vdW-DF2, 0.28 eV (51%) in RPBE. RPBE has no dispersion term, so can put a state that dispersion binds, as it does a large adsorbed molecule, far too high. The methods' agreement is therefore also counted without it."], "members": [{"member": "(10-10)", "r²SCAN+rVV10": -0.19, "HSE06-D3(BJ)": -0.18, "rev-vdW-DF2": -0.19, "RPBE": -0.62, "ωB97M-V": -0.18}, {"member": "(11-20)", "note": "Its own record lists a doubt. In its lowest product the fragment is on a neighbouring Ga atom, and the group's own site is bare, so the reaction energy includes any difference between those sites.", "r²SCAN+rVV10": -0.42, "HSE06-D3(BJ)": -0.41, "rev-vdW-DF2": -0.4, "RPBE": -0.78, "ωB97M-V": -0.42}], "agreement": {"margin": 0.03, "all methods but RPBE": {"on_each_member's_sign": {"agree": 2, "disagree": 0}, "on_each_pair's_order": {"agree": 1, "disagree": 0}}, "all methods": {"on_each_member's_sign": {"agree": 2, "disagree": 0}, "on_each_pair's_order": {"agree": 1, "disagree": 0}}, "HSE06-D3(BJ) against r²SCAN+rVV10": {"on_each_member's_sign": {"agree": 2, "disagree": 0}, "on_each_pair's_order": {"agree": 1, "disagree": 0}, "mean_difference": 0.01, "mean_absolute_difference_as_percent_of_the_mean_size": 3.3, "mean_absolute_difference_in_changes_between_members_as_percent_of_their_mean_size": 0.0}, "rev-vdW-DF2 against r²SCAN+rVV10": {"on_each_member's_sign": {"agree": 2, "disagree": 0}, "on_each_pair's_order": {"agree": 1, "disagree": 0}, "mean_difference": 0.01, "mean_absolute_difference_as_percent_of_the_mean_size": 3.3, "mean_absolute_difference_in_changes_between_members_as_percent_of_their_mean_size": 8.7}, "ωB97M-V against r²SCAN+rVV10": {"on_each_member's_sign": {"agree": 2, "disagree": 0}, "on_each_pair's_order": {"agree": 1, "disagree": 0}, "mean_difference": 0.005, "mean_absolute_difference_as_percent_of_the_mean_size": 1.6, "mean_absolute_difference_in_changes_between_members_as_percent_of_their_mean_size": 4.3}, "RPBE against r²SCAN+rVV10": {"on_each_member's_sign": {"agree": 2, "disagree": 0}, "on_each_pair's_order": {"agree": 1, "disagree": 0}, "mean_difference": -0.395, "mean_absolute_difference_as_percent_of_the_mean_size": 129.5, "mean_absolute_difference_in_changes_between_members_as_percent_of_their_mean_size": 30.4}}}]}